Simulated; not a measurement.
{"formula": "Tl3Ac2NpS6", "space_group": "C2/m", "property": "relaxed structure and formation energy", "method": {"name": "r²SCAN+rVV10", "program": "dft", "known_error": "On compounds of Pa to Cm in our tests, with or without rVV10, it missed over 50 measured formation enthalpies by 0.07 to 0.08 eV per atom and 147 volumes by 2.2% on average."}, "notes": ["A learned potential took the relaxation's first steps, and DFT finished it. No distortion of lower symmetry was looked for, except any that an order of spins or orbitals brings, so the crystal may be unstable against one.", "The values with spin–orbit coupling rest on a further run, with no atom moved and the spins started along c. All the others leave it out. With Pa to Cm we haven't tested the coupling's effect on the formation energy against measurement, and it can differ much between functionals and between programs.", "The hull is built from a list of measured and predicted phases of these elements, in the same method. Most of those were relaxed by a learned potential and then loosely by DFT, which in a few left the potential's cell as it was.", "In our tests the cohesive energies of Th to Cm missed by up to 1 eV per atom.", "Without spin–orbit coupling, which lowers free atoms of Tl, Pb, Bi and Po, the cohesive energy is too high.", "A label such as Tl1 counts that element's sites, in the structure's order.", "The formation energy is relative to hcp Tl, fcc Ac, α-Np and orthorhombic S₈.", "Our list of phases has no other structure of this formula, so none was compared.", "A partly filled 5f shell has several states in r²SCAN, and a calculation can end in one that is up to 0.1 eV per atom above the lowest, with another gap and another ranking of the magnetic orders.", "The moments on neptunium are the spins alone, without the orbital moment, which opposes the spin and is usually as large or larger. The real moments on neptunium, and their order, may be quite different, or they may vanish.", "Actinium and neptunium have no stable isotopes, so this crystal is radioactive.", "With spin–orbit coupling a gap in r²SCAN+rVV10 is usually too narrow, so it needn't be nearer the real one than the gap without.", "r²SCAN+rVV10 can choose the wrong magnetic order, or give one to a crystal that really has none."], "caution": "Some of these results are doubtful; see the notes after them.", "values": {"formation_energy_eV_per_atom": -1.639, "energy_above_hull_meV_per_atom": 47, "cohesive_energy_eV_per_atom": 4.81, "band_gap_eV": 1.6, "gap_is_direct": false, "least_direct_gap_eV": 1.64, "density_g_per_cm3": 7.0, "volume_Å3_per_atom": 29.58, "magnetic_order": "antiferromagnetic", "kind_of_order_is_decided_in_this_method": true, "net_moment_μB_per_formula_unit": 0.0, "formation_energy_with_spin_orbit_eV_per_atom": -1.582, "band_gap_with_spin_orbit_eV": 1.33, "dimensions_of_bonding": 3, "is_polar": false, "nearest_neighbours_Å": {"Np–S": 2.83, "Ac–S": 2.98, "Tl–S": 3.22}, "neighbours": {"Tl1": "6 S (4 at 3.24 and 2 at 3.34 Å) [TlS₆ octahedron, angles 79 to 101°]", "Tl2": "6 S (2 at 3.22, 2 at 3.24 and 2 at 3.37 Å) [TlS₆ octahedron, angles 79 to 98°]", "Ac": "6 S (4 at 2.98 and 2 at 2.99 Å) [AcS₆ octahedron, angles 81 to 96°]", "Np": "6 S (4 at 2.83 and 2 at 2.85 Å) [NpS₆ octahedron, angles 87 to 93°]", "S1": "1 Np at 2.85 Å, 2 Ac at 2.99 Å and 3 Tl (2 at 3.22 and 1 at 3.34 Å)", "S2": "1 Np at 2.83 Å, 2 Ac at 2.98 Å and 3 Tl (2 at 3.24 and 1 at 3.37 Å)"}, "lowest_mixture_of_other_formulas": [{"formula": "Ac2NpS5", "space_group": "Pnma", "share_of_atoms": 0.667, "formation_energy_eV_per_atom": -2.372, "structure_is_from": "Alexandria"}, {"formula": "Tl2S", "space_group": "P3", "share_of_atoms": 0.25, "formation_energy_eV_per_atom": -0.418, "structure_is_from": "the Materials Project"}, {"formula": "Tl", "share_of_atoms": 0.083}], "energy_above_that_mixture_meV_per_atom": 47}, "structure": {"cell": {"a": 7.481, "b": 12.942, "c": 7.742, "beta": 108.73}, "sites": [["Tl", "2a", 0, 0, 0], ["Tl", "4g", 0, 0.3337, 0], ["Ac", "4h", 0, 0.1667, 0.5], ["Np", "2d", 0, 0.5, 0.5], ["S", "4i", 0.2527, 0, 0.7136], ["S", "8j", 0.2289, 0.341, 0.7091]], "relaxed_in": "r²SCAN+rVV10", "before_relaxation": {"source": "a calculated one from the Alexandria database", "space_group": "C2/m", "cell": {"a": 7.498, "b": 12.974, "c": 7.844, "beta": 108.53}, "sites": [["Tl", "2a", 0, 0, 0], ["Tl", "4g", 0, 0.3349, 0], ["Ac", "4h", 0, 0.1669, 0.5], ["Np", "2d", 0, 0.5, 0.5], ["S", "4i", 0.2538, 0, 0.7088], ["S", "8j", 0.226, 0.3424, 0.7046]]}}, "notes_on_the_results": {"notes": ["Through its 6 S, each Tl shares edges with 6 Tl, 4 Ac and 2 Np, and corners with 4 Ac and 2 Np. Through its 6 S, Ac shares edges with 6 Tl, 3 Ac and 3 Np, and corners with 6 Tl. Through its 6 S, Np shares edges with 6 Tl and 6 Ac, and corners with 6 Tl.", "The spins lie 7.5 Å or more apart and hardly couple, so they would be paramagnetic at all but the lowest temperatures.", "Its gap is called direct or indirect in the zone of the magnetic cell, which is twice as large as the crystal's primitive cell and folds its bands. r²SCAN puts the filled 5f levels of neptunium too high and the empty ones too low, so the real gap may be much wider than r²SCAN's.", "Its band edges weren't searched for again with spin–orbit coupling, so its gap with that may be too wide."]}, "run_times": {"relaxation_and_ground_state": ["The learned potential PET-OMat, first guess at the structure, which DFT may not use (12 atoms): 7 s on 4 vCPUs (AMD EPYC).", "r²SCAN+rVV10 single point, 7 runs (12 atoms, spin-polarised): from 67 s (30 k-points, light settings) to 1.9 min (3×3×3 k-mesh) on 4 vCPUs (Intel Xeon), summing to 9.1 min.", "r²SCAN+rVV10 single point, 5 runs (24 atoms, spin-polarised, light settings): from 15 s (16 k-points) to 64 s (18 k-points) on 16 vCPUs, summing to 3.5 min.", "r²SCAN+rVV10 relaxation, 4 runs (spin-polarised): from 72 s (24 atoms, 75 k-points, 2 steps) to 4.7 min (12 atoms, 3×3×3 k-mesh, 9 steps) on 16 vCPUs, summing to 11 min.", "r²SCAN+rVV10 single point with band energies, 4 runs (24 atoms, spin-polarised): from 35 s (8 k-points, bands at 11 k-points) to 4.0 min (75 k-points, bands at 33 k-points) on 16 vCPUs, summing to 11 min.", "r²SCAN+rVV10+SOC single point with band energies (24 atoms, 8 k-points, bands at 11 k-points): 11 min on 16 vCPUs (Intel Xeon).", "Together these used 10 vCPU-hours."]}}